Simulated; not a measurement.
{"formula": "Ni7Ge", "space_group": "Fm-3m", "property": "electric field gradients and quadrupole couplings", "method": {"name": "r²SCAN", "program": "our DFT code", "known_error": "In our tests on 74 crystals, none a known magnet or with a U, 83 quadrupole couplings lay typically 10% from the measured ones, but small ones can be far off, and in four salts with nearly degenerate d orbitals Fe's Mössbauer splittings were mostly 1.6 to 3 times too large."}, "notes": ["The gradients are for atoms at rest. Vzz is the tensor's principal value of largest size. A coupling is the size of eQVzz/h, for the isotope's tabulated quadrupole moment Q (Stone, IAEA, INDC(NDS)-0833, 2021). A site's number counts its element's sites in the structure's order.", "The gradients are those of the magnetic state, whose order, uneven filling of the orbitals or slight distortion can give a site a gradient or an asymmetry that the structure's symmetry forbids. Where it makes a site's atoms differ, the largest is given. An NQR line leaves out the hyperfine field of that order, which would split it.", "The remaining notes are on the crystal's structure and ground state.", "r²SCAN can give a metal moments that are too large, or that the real one lacks, and can choose the wrong order."], "caution": "Some of these results are doubtful; see the notes after them.", "structure": {"cell": {"a": 7.02}, "sites": [["Ni", "4a", 0, 0, 0], ["Ni", "24d", 0, 0.25, 0.25], ["Ge", "4b", 0.5, 0.5, 0.5]], "relaxed_in": "r²SCAN", "starting_structure": "a calculated one from the Alexandria database"}, "values": {"sites": {"Ni1": {"Vzz_1e21_V_per_m2": 0.0}, "Ni2": {"Vzz_1e21_V_per_m2": 2.9, "asymmetry": 0.01, "Vzz_axis": "along ⟨110⟩ (towards a neighbouring Ge)", "isotope": "61Ni", "quadrupole_coupling_size_MHz": 11.4, "highest_NQR_line_MHz": 5.69}, "Ge": {"Vzz_1e21_V_per_m2": 0.0}}}, "ground_state": {"method": "r²SCAN", "program": "our DFT code", "energy_above_hull_meV_per_atom": 21, "magnetic_order": "ferromagnetic"}, "notes_on_the_results": {"notes": ["By Löwdin's projections, Ni2's d orbitals hold 8.84 electrons, and dxy + dx²−y² − (dxz + dyz)/2 − dz² is +0.04, with z along the axis of Vzz. These counts move charge from anions to cations, so they compare only between sites with like neighbours, and to about 0.03 electron. A positive imbalance makes Vzz more positive, but uneven p orbitals, which aren't counted, often outweigh it.", "The gradient at Ni2 is less sure than the known error says. In our repeats of gradients over 0.3 × 10²¹ V/m² that passed our other checks, our DFT code's and VASP's sizes differed by over a quarter at 17 of 48 sites of Ni and 12 of 44 of Ir, against 4% of all others."]}, "run_times": {"this_property": ["Our DFT code, r²SCAN single point with electric field gradients (8 atoms, 17×17×17 k-mesh, spin-polarised): 44 s on 16 vCPUs (AMD EPYC).", "Our DFT code, r²SCAN single point with electric field gradients (8 atoms, 13×13×13 k-mesh, spin-polarised): 70 s on 4 vCPUs (AMD EPYC).", "Our DFT code, r²SCAN single point (8 atoms, 1,024 k-points, spin-polarised): 42 s on 4 vCPUs (AMD EPYC).", "Together these used 19 vCPU-minutes."]}}